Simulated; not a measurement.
{"material": "amorphous As₃₂Ge₂₂Se₃₈.₂Te₇.₈", "family": "chalcogenide glasses", "design": {"Ge": 22, "As": 32, "Sb": 0, "Si": 0, "Ga": 0, "chalcogens": {"Se": 83, "Te": 17}}, "nominal_atomic_percent": {"As": 32, "Ge": 22, "Se": 38.18, "Te": 7.82}, "method": "A learned potential (a NEP fitted to r²SCAN-D3) cooled 16 melts of about 400 atoms from 1400 K at 0.5 K/ps in LAMMPS. The melts were cooled under 0.1 GPa, which was then released. The densities and neighbours are the potential's, at 300 K, over the 16 that stayed amorphous. The mean coordination counts an atom's neighbours, which lie within 1.18 times the sum of the covalent radii. The neighbours are counted in the same way. The rest are means over small cells, which the potential quenched faster. r²SCAN-D3 in the DFT code relaxed the atoms without spin, in a cell whose volume the potential had set, and HSE06 was run on the result. A gap lies between a cell's highest filled and lowest empty levels at Γ. The gap without tail states leaves about four orbitals per hundred atoms out of each band. The formation energy is from the elements' crystals, with no correction. The quench is many orders of magnitude faster than any real melt's, and the glass has no hydrogen or pores, so a deposited film may be denser or lighter. This composition may crystallise or unmix when it is really melted. In tests r²SCAN-D3 lowered the potential's resting cells by 20 to 75 meV/atom, so the potential's structures are approximate.", "check_against_measurements": {"summary": "This method's density was compared with 44 bulk chalcogenide glasses. It was 5% low on average and 12% low at worst, and a change between any two was off by 4.4% (root mean square). Between like glasses of one series it did no better than keeping the volume of an atom constant. The error follows the composition, for a reason that is unchecked. Ge–As–Se glasses with at most 25% Ge and at least 60% Se were 6 to 10% too light and GeS₂ 12%, while selenides with 33 to 40% Ge were within 2%, glasses with Ga within about 3%, and tellurides 0 to 5% too light. The number density is the same quantity over the known mean mass, so it has the same errors. No deposited film was compared, and nor was any gap, formation energy or coordination number.", "properties": {"density": {"bar": "met", "least_change_taken_as_resolved": "13%"}, "number density": {"bar": "met", "least_change_taken_as_resolved": "13%"}}}, "density_g_per_cm3": {"mean": 4.463, "standard_error": 0.01}, "atoms_per_nm3": {"mean": 33.561, "standard_error": 0.079}, "mean_coordination": {"mean": 2.783, "standard_error": 0.003}, "formation_energy_ev_per_atom": {"mean": -0.039, "standard_error": 0.005}, "r2scan_gap_ev": {"mean": 0.863, "standard_error": 0.086}, "r2scan_gap_without_tail_states_ev": {"mean": 1.426, "standard_error": 0.038}, "hse06_gap_ev": {"mean": 1.231, "standard_error": 0.092}, "hse06_gap_without_tail_states_ev": {"mean": 1.855, "standard_error": 0.046}, "each_glass_density_g_per_cm3": [4.532, 4.507, 4.458, 4.409, 4.444, 4.478, 4.422, 4.505, 4.426, 4.409, 4.523, 4.481, 4.472, 4.482, 4.448, 4.411], "neighbours": {"As": {"As": {"number": 1.525, "distance_angstrom": 2.511}, "Ge": {"number": 0.561, "distance_angstrom": 2.492}, "Se": {"number": 0.706, "distance_angstrom": 2.435}, "Te": {"number": 0.241, "distance_angstrom": 2.656}}, "Ge": {"As": {"number": 0.816, "distance_angstrom": 2.492}, "Ge": {"number": 0.173, "distance_angstrom": 2.535}, "Se": {"number": 2.531, "distance_angstrom": 2.412}, "Te": {"number": 0.385, "distance_angstrom": 2.665}}, "Se": {"As": {"number": 0.591, "distance_angstrom": 2.435}, "Ge": {"number": 1.458, "distance_angstrom": 2.412}, "Te": {"number": 0.006, "distance_angstrom": 2.611}}, "Te": {"As": {"number": 0.986, "distance_angstrom": 2.656}, "Ge": {"number": 1.084, "distance_angstrom": 2.665}, "Se": {"number": 0.03, "distance_angstrom": 2.611}, "Te": {"number": 0.056, "distance_angstrom": 2.954}}}, "small_cells": {"asked": 6, "relaxed": 6, "with_hse06": 6, "whose_relaxation_ended_early": 0, "with_crystalline_order": 0}, "run_times": ["a learned potential's quench at 0.5 K/ps in LAMMPS, 4 melts to a run, 4 runs (399 to 401 atoms): 4,520 to 7,712 s each on 4 vCPUs (AMD EPYC, Intel Xeon).", "a learned potential's quench of 6 small cells in LAMMPS (81 atoms): 236 s on 4 vCPUs (AMD EPYC).", "r²SCAN-D3 relaxation, 6 runs (81 to 82 atoms): 209 to 1,228 s each on 16 vCPUs (AMD EPYC, Intel Xeon).", "r²SCAN-D3 single point, 6 runs (81 to 82 atoms): 9 to 51 s each on 16 vCPUs (AMD EPYC, Intel Xeon).", "HSE06 single point, 6 runs (81 to 82 atoms): 29 to 88 s each on 16 vCPUs (AMD EPYC, Intel Xeon)."]}